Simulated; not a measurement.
{"formula": "Cu3(OH)2F4", "space_group": "P2_1/c", "property": "effective masses", "method": {"name": "r²SCAN without spin–orbit coupling or phonons, as the bare bands' conductivity masses, averaged over each edge's carriers at 300 K", "program": "The DFT code and BoltzTraP2 26.3.1", "known_error": "We have no test on magnets or on bands as narrow as its electrons' and holes', whose masses depend strongly on the functional, and whose real carriers often hop as small polarons."}, "notes": ["A carrier's mass is the harmonic mean over directions.", "The distance to the next band is the least at one k-point, among the states within 0.1 eV of the edge.", "A density-of-states mass is that of one band with both spins which would hold as many carriers.", "The moments are held in their order, which a real crystal may have lost at 300 K. Another order, even of nearly the same energy, can halve or double a heavy mass.", "The remaining notes are on the crystal's structure and ground state.", "r²SCAN can choose the wrong magnetic order, or give one to a crystal that really has none."], "caution": "Some of these results are doubtful; see the notes after them.", "values": {"electron_mass_mₑ": 13, "electron_masses_by_direction_mₑ": {"at 18° from the normal to the ab plane": 6.8, "at 18° from a": 22, "along b": 29}, "electron_density_of_states_mass_mₑ": 8.0, "effective_density_of_conduction_states_at_300_K_per_cm3": 5.6e+20, "conduction_bottom_at": "Γ", "distance_to_the_next_conduction_band_of_its_spin_eV": 0.0, "distance_to_the_conduction_bottom_of_the_other_spin_eV": 0.12, "hole_mass_mₑ": 5.2, "hole_masses_by_direction_mₑ": {"at 6° from a": 2.8, "at 6° from the normal to the ab plane": 7.4, "along b": 12}, "hole_density_of_states_mass_mₑ": 3.7, "effective_density_of_valence_states_at_300_K_per_cm3": 1.8e+20, "valence_top_at": "Γ", "distance_to_the_next_valence_band_of_its_spin_eV": 0.0, "distance_to_the_valence_top_of_the_other_spin_eV": 0.07}, "structure": {"cell": {"a": 5.537, "b": 4.802, "c": 9.802, "beta": 121.45}, "sites": [["Cu", "2a", 0, 0, 0], ["Cu", "4e", 0.3372, 0.0466, 0.8251], ["O", "4e", 0.3309, 0.1669, 0.0147], ["H", "4e", 0.3349, 0.1366, 0.5451], ["F", "4e", 0.045, 0.2021, 0.1823], ["F", "4e", 0.3275, 0.6362, 0.1501]], "relaxed_in": "r²SCAN", "starting_structure": "a measured one from the Crystallography Open Database"}, "ground_state": {"method": "r²SCAN", "program": "dft", "energy_above_hull_meV_per_atom": 0, "magnetic_order": "ferrimagnetic", "kind_of_order_is_decided_in_this_method": false}, "notes_on_the_results": {"notes": ["HSE06 puts a band edge in another valley, so the masses may differ from these.", "The gap of these bands, 1.42 eV, is well under HSE06's, 4.55, but HSE06 can overstate the gaps of such compounds, so either may be the nearer.", "The remaining notes are on the crystal's structure and ground state.", "The magnetic order is undecided, since the lowest states are too close to rank with confidence.", "Without a U, the gap in r²SCAN of a compound with moments on an open d shell can be several times too narrow."]}, "run_times": {"this_property": ["r²SCAN single point with band energies, 5 runs (22 atoms, 192 k-points, spin-polarised): from 24 s (bands at 76 k-points) to 63 s (bands at 320 k-points) on 16 vCPUs (AMD EPYC), summing to 3.3 min.", "BoltzTraP2, band interpolation and Boltzmann transport (22 atoms, 14 bands, 361 irreducible k-points): 8 s on 4 vCPUs (Intel Xeon).", "Together these used 53 vCPU-minutes."]}}